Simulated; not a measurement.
{"formula": "KSbBr4", "space_group": "C2/c", "property": "band gap", "method": {"name": "HSE06, without phonons or spin–orbit coupling, but for the values that name the coupling", "program": "dft", "known_error": "In our tests on 31 oxides and halides of Zn, Cd, Ga, In, Ge, Sn or Sb, HSE06's gap was nearly always narrower than the measured one, by 0.55 eV on average."}, "notes": ["HSE06's band edges were sought on its k-mesh, at points where the ground state's bands lie at or near their edges, and where its own levels pointed to a narrower gap. So a place that symmetry doesn't fix is usually taken from those bands, and is only rough.", "The change that spin–orbit coupling makes to the gap is from HSE06 made self-consistent with it.", "Coordinates of k are in the reciprocal axes of the conventional cell."], "values": {"band_gap_eV": 3.61, "gap_type": "direct", "valence_top_at": "near k = (0.36, 0.97, 0.06)", "conduction_bottom_at": "near k = (0.36, 0.97, 0.06)", "least_direct_gap_eV": 3.61, "band_gap_with_spin_orbit_eV": 3.32, "gap_type_with_spin_orbit": "indirect", "least_direct_gap_with_spin_orbit_eV": 3.37}, "structure": {"cell": {"a": 8.126, "b": 18.228, "c": 6.774, "beta": 116.51}, "sites": [["K", "4e", 0, 0.1863, 0.25], ["Sb", "4e", 0, 0.4314, 0.25], ["Br", "8f", 0.2249, 0.3297, 0.2143], ["Br", "8f", 0.2254, 0.4456, 0.706]], "relaxed_in": "r²SCAN+rVV10", "starting_structure": "a calculated one from the Alexandria database"}, "ground_state": {"method": "r²SCAN+rVV10", "program": "dft", "energy_above_hull_meV_per_atom": 47, "band_gap_eV": 3.14, "band_gap_with_spin_orbit_eV": 2.87, "magnetic_order": "none"}, "run_times": {"this_property": ["HSE06 single point with band energies, 2 runs (12 atoms, 12 k-points): 11 s (bands at 7 k-points) and 15 s (bands at 2 k-points) on 16 vCPUs (AMD EPYC).", "HSE06+SOC single point with band energies (12 atoms, 12 k-points, bands at 2 k-points): 1.7 min on 16 vCPUs (Intel Xeon).", "Together these used 34 vCPU-minutes."]}}